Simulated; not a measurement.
{"formula": "Ca3Ag2Al7", "space_group": "R-3m", "property": "Raman spectrum", "method": {"name": "harmonic modes at Γ, from force constants by perturbation theory in r²SCAN", "program": "The DFT code, with our own scripts for the modes and their symmetries", "known_error": "In our tests on 8 metals, half of 23 measured Raman lines were met within 2.1%, but three were 13 to 15% off."}, "notes": ["The lines' areas aren't calculated.", "The k-points can move a metal's low modes far: in our tests a denser mesh raised one by half in one metal, and made a large imaginary one real in another."], "caution": "Some of these results are doubtful; see the notes after them.", "structure": {"cell": {"a": 5.602, "c": 26.724}, "sites": [["Ca", "3a", 0, 0, 0], ["Ca", "6c", 0, 0, 0.1435], ["Ag", "6c", 0, 0, 0.3355], ["Al", "3b", 0, 0, 0.5], ["Al", "18h", 0.1693, 0.8307, 0.4151]], "relaxed_in": "r²SCAN", "starting_structure": "a measured one from the Crystallography Open Database"}, "values": {"lines_allowed_by_symmetry": 9, "strongest_line_cm-1": null, "strongest_line_percent_of_area": null, "strongest_line_efficiency_1e-9_per_cm_per_sr": null, "total_efficiency_1e-9_per_cm_per_sr": null, "lines": [{"frequency_cm-1": 86, "symmetry": "Eg", "kinetic_energy_and_motion": "Ag 96%"}, {"frequency_cm-1": 123, "symmetry": "A1g", "kinetic_energy_and_motion": "Ag 98%"}, {"frequency_cm-1": 128, "symmetry": "Eg", "kinetic_energy_and_motion": "Al 84%, Ca 16%"}, {"frequency_cm-1": 184, "symmetry": "A1g", "kinetic_energy_and_motion": "Ca 100%"}, {"frequency_cm-1": 209, "symmetry": "Eg", "kinetic_energy_and_motion": "Ca 72%, Al 28%"}, {"frequency_cm-1": 234, "symmetry": "Eg", "kinetic_energy_and_motion": "Al 95%"}, {"frequency_cm-1": 249, "symmetry": "A1g", "kinetic_energy_and_motion": "Al 100%"}, {"frequency_cm-1": 263, "symmetry": "Eg", "kinetic_energy_and_motion": "Al 90%"}, {"frequency_cm-1": 361, "symmetry": "A1g", "kinetic_energy_and_motion": "Al 98%"}], "optical_modes_by_where_symmetry_allows_them": {"Raman": "4A1g + 5Eg", "infrared": "5A2u + 6Eu", "neither Raman nor infrared": "A1u + A2g"}}, "ground_state": {"method": "r²SCAN", "program": "dft", "energy_above_hull_meV_per_atom": 0, "magnetic_order": "none"}, "notes_on_the_results": {"notes": ["In r²SCAN the crystal has no gap, so any laser would be in resonance.", "A separate calculation of its harmonic spectrum, by frozen waves, found no imaginary mode at its own wavevectors."]}, "run_times": {"this_property": ["r²SCAN DFPT Γ-point phonons with their ground state (12 atoms, 392 k-points): 12 min on 16 vCPUs (AMD EPYC)."]}}